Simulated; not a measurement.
{"formula": "KLiVF6", "space_group": "C2", "property": "effective masses", "method": {"name": "r²SCAN+U without spin–orbit coupling or phonons, as the bare bands' conductivity masses, averaged over each edge's carriers at 300 K", "program": "The DFT code and BoltzTraP2 26.3.1"}, "notes": ["A carrier's mass is the harmonic mean over directions.", "The distance to the next band is the least at one k-point, among the states within 0.1 eV of the edge.", "A density-of-states mass is that of one band with both spins which would hold as many carriers.", "The moments are held in their order, which a real crystal may have lost at 300 K. Another order, even of nearly the same energy, can halve or double a heavy mass.", "Values are capped at 50 mₑ. A heavier mass is only rough, and the interpolation's noise can make it far too light.", "These masses can depend strongly on the U, and with the same U two codes differed by a quarter in one of our tests. Real carriers in such a crystal may hop as small polarons, which are left out.", "Coordinates of k are in the reciprocal axes of the conventional cell.", "The remaining notes are on the crystal's structure and ground state.", "The crystal's structure is within 0.1 Å of space group P312.", "In our tests on five chlorides and bromides, the gap in r²SCAN with a U was up to 1.5 eV too narrow. We have tested no fluoride, whose gap may be several eV too narrow.", "r²SCAN+U can choose the wrong magnetic order, or give one to a crystal that really has none.", "A U can give moments to a compound with one d electron that really has none, as it does the metal SrVO₃, and VO₂, whose ions really pair.", "With a U, an order of the d orbitals can distort a crystal far more than it really does."], "caution": "Some of these results are doubtful; see the notes after them.", "values": {"electron_mass_mₑ": "over 50", "electron_masses_by_direction_mₑ": {"at 11° from the normal to the bc plane": "over 50", "along b": "over 50", "at 11° from c": "over 50"}, "electron_density_of_states_mass_mₑ": 29, "effective_density_of_conduction_states_at_300_K_per_cm3": 4e+21, "conduction_bottom_at": "zone-boundary point k = (0.5, 0.5, −0.5)", "distance_to_the_next_conduction_band_of_its_spin_eV": 0.0, "distance_to_the_conduction_bottom_of_the_other_spin_eV": 0.73, "hole_mass_mₑ": 38, "hole_masses_by_direction_mₑ": {"along a": 15, "along c": "over 50", "along b": "over 50"}, "hole_density_of_states_mass_mₑ": 18, "effective_density_of_valence_states_at_300_K_per_cm3": 2e+21, "valence_top_at": "zone-boundary point k = (0.5, 0.5, −0.5)", "distance_to_the_next_valence_band_of_its_spin_eV": 2.76, "distance_to_the_valence_top_of_the_other_spin_eV": 2.76}, "structure": {"cell": {"a": 5.167, "b": 8.944, "c": 5.675, "beta": 90.11}, "sites": [["K", "2a", 0, 0, 0], ["Li", "2b", 0, 0.6719, 0.5], ["V", "2b", 0, 0.3354, 0.5], ["F", "4c", 0.1238, 0.4905, 0.6817], ["F", "4c", 0.1668, 0.1954, 0.6838], ["F", "4c", 0.205, 0.8169, 0.6872]], "relaxed_in": "r²SCAN+U (U = 1 eV on V)", "starting_structure": "a calculated one from the Alexandria database"}, "ground_state": {"method": "r²SCAN+U", "program": "dft", "energy_above_hull_meV_per_atom": 11, "magnetic_order": "ferromagnetic", "kind_of_order_is_decided_in_this_method": false}, "notes_on_the_results": {"notes": ["Electrons, whose edge lies at the zone-boundary point k = (0.5, 0.5, −0.5): 56 mₑ at 11° from the normal to the bc plane, 140 along b and 180 at 11° from c, with a harmonic mean of 99. Their density-of-states mass, that of one band with both spins which would hold as many carriers as all their valleys do, is 29.5 mₑ. At the edge's own wavevector, the next band of its spin lies 0.04 eV higher. Among the states within 0.1 eV of the edge, that vertical distance falls to zero. The other spin's edge lies about 0.73 eV higher.", "Holes, whose edge lies at the zone-boundary point k = (0.5, 0.5, −0.5): 15.4 mₑ along a, 76 along c and 1100 along b, with a harmonic mean of 38.0. Their density-of-states mass, that of one band with both spins which would hold as many carriers as all their valleys do, is 18.4 mₑ. At the edge's own wavevector, the next band of its spin lies 2.85 eV lower. Among the states within 0.1 eV of the edge, that vertical distance falls to about 2.76 eV. The other spin's edge lies about 2.76 eV lower.", "The gap of these bands, 1.49 eV, is well under HSE06's, 3.41, but HSE06 can overstate the gaps of such compounds, so either may be the nearer.", "The remaining notes are on the crystal's structure and ground state.", "The crystal's relaxation began in space group P312 with 9 atoms in the primitive cell, and didn't keep that symmetry.", "The magnetic order is undecided, since the lowest states are too close to rank with confidence."], "on_the_method": {"known_error": "We have no test on magnets or on bands as narrow as its electrons' and holes', whose masses depend strongly on the functional and the U, and whose real carriers often hop as small polarons."}}, "run_times": {"this_property": ["r²SCAN+U single point with band energies, 5 runs (9 atoms, 360 k-points, spin-polarised): from 15 s (bands at 1 k-point) to 61 s (bands at 320 k-points) on 16 vCPUs (Intel Xeon), summing to 2.4 min.", "BoltzTraP2, band interpolation and Boltzmann transport (9 atoms, 3 bands, 116 irreducible k-points): 5 s on 4 vCPUs (AMD EPYC).", "Together these used 39 vCPU-minutes."]}}